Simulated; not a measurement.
{"film": "amorphous In–Zn oxide (In:Zn = 1:3)", "defect": "an oxygen vacancy", "method": "Plane-wave PAW DFT in VASP 6.6.1, with the potentials In_d, Ga_d_GW, Zn, O and H, at 450 eV, in a periodic amorphous cell of about 72 metal atoms, made self-consistent at the one k-point (¼, ¼, ¼). Each run begins with a rough one in PBEsol, which in a charged cell gives a BRMIX warning, as it starts from neutral atoms. Every run is a single point at a structure that r²SCAN relaxed in our DFT code, in a cell that a learned potential had quenched. A defect's structure is a minimum from a search about one site. It needn't be the lowest there, nor its charge the stable one. The cell has one defect for about 100 O, and a uniform background cancels any charge. Its O are matched to the perfect film's by the least movement, which also names any vacant site, and a distance from the defect is from the nearest of that site and its H. The O K edge is the absorption of X-rays by one O's 1s electron, in the dipole approximation, as the mean of three polarisations. The cell is made self-consistent, without spin, with a whole 1s electron or half of one taken from that O and from the cell, in the meta-GGA r²SCAN or LAK. With that density held, the empty levels are found at four special k-points. A line's energy is its level, plus the cost in total energy of the whole hole in the same functional, plus one constant for each method, which puts crystalline ZnO's highest peak at 537.6 eV, the median of seven published spectra, which span 1.1 eV. Lines are Gaussians, 1 eV wide at half height, and there are no vibrations or excitations of a second electron. Everything is for 528 to 548 eV. The edge is where the cross-section first reaches 0.25 Mb, the mean energy is weighted by it, and a peak is a maximum that stands out by 3% of the highest. An initial-state shift is the depth of r²SCAN's 1s level with no hole, less the mean in the perfect cell. For that, the levels of the half of the atoms that lie furthest from the defect are aligned with the perfect cell's. The O is the hydroxyl's, or at a vacancy the one within 4 Å whose level the vacancy changes most, up or down. It's compared with the O at the same site of the perfect film. A film's spectrum would be the mean over all its O. The initial-state shifts aren't corrected for the charged defect's periodic images or background. In, Ga and Zn count as bonded to O within 2.65, 2.35 and 2.5 Å, and to H within 2.45, 2.2 and 2.25, and H to O within 1.3.", "film's_making": "The film is modelled by 7 cubic, periodic and stoichiometric cells of 153 atoms, with no surface and no hydrogen of their own. A learned potential cooled each from a melt, at 30 K/ps from 1,900 to 700 K, at no pressure. Most compositions were cooled more slowly, but those like this one then tend to crystallise. 3 more of this film's cells were dropped for beginning to crystallise. r²SCAN relaxed the cells to zero pressure, though a cube keeps a shear stress of about 1 GPa, and aged them: it put a vacancy (neutral, and +2) or a proton at each O, or a hydride beside each metal atom, relaxed, undid that and relaxed again, and kept any form that was over 0.04 eV lower with no O–O or metal–metal bond. A wider search can still find lower ones. A sputtered or ALD film isn't made so, and its structure may differ.", "known_errors": "At three sites in r²SCAN with a whole hole, a 3×3×3 mesh in place of the four k-points changed the cross-section by 1% on average, and moved the edge and peaks by at most 0.1 eV, though a faint peak can come or go. No larger cell was tried, and no second code has repeated a spectrum.", "lab_check": "Six measured peaks of crystalline β-Ga₂O₃, In₂O₃ and Mg(OH)₂ were compared with our nearest ones. On the scale that we had fixed beforehand, from the highest peaks of ZnO and MgO, r²SCAN's with a whole hole were 1.0 eV off on average, or 30% of the peaks' spacing, which misses our bar of 15%. That matched different peaks of MgO, so after seeing the spectra we set the scale here on ZnO alone. On it the miss is 0.5 eV (15%) with a whole hole in either functional, which is no fresh test. Half a hole does as well on the oxides, but gives no separate first peak in the hydroxide. The heights weren't checked, and we found no measured spectrum of a film like these or of a defect.", "series": "O K edges: oxygen vacancies in amorphous In–Zn oxide (In:Zn = 1:3)", "cell": {"name": "cell 6, site 104", "atoms_with_no_defect": "In18 Zn54 O81", "side_Å": 12.46, "film's_density_g/cm³": 6.03}, "charge": "+2", "metals_about_the_vacant_site_in_the_perfect_film": "Zn4", "atoms_within_4_Å_of_the_defect_or_described_below,_by_their_numbers_in_this_cell,_xyz_in_Å": "the vacant site: 0.00 0.00 0.00; Zn 44: -0.87 -0.97 -0.77; O 102: 1.01 -0.62 -1.44; Zn 49: 0.53 1.56 0.91; O 101: -2.28 0.14 -0.02; O 106: 2.40 0.90 0.77; O 84: -0.03 -2.69 0.35; O 125: -0.29 2.69 -0.40; Zn 62: -0.69 -1.83 1.99; Zn 71: 2.59 0.72 -1.18; Zn 33: 1.60 -2.39 -0.94; O 116: 0.21 1.29 2.76; Zn 55: -0.04 2.28 -2.48; In 2: -2.37 2.43 -0.24; O 80: -2.02 -0.62 2.74; O 139: -1.80 -2.40 -1.74; Zn 18: 0.98 -0.66 -3.42; O 105: 0.98 -1.86 2.95; O 98: 1.90 2.06 -2.38; Zn 41: -3.42 -0.75 1.34; Zn 63: 3.48 -0.93 1.36; O 128: 2.84 -2.60 0.57; In 10: 1.64 -0.01 3.62; O 100: -0.28 0.84 -3.90", "about_this_form": ["The film doesn't go back once this defect is undone, so its changes include a lasting rearrangement."], "O": "atom 125", "is": "the most changed O within 4 Å", "neighbours_(and_how_many_O_each_metal_has)": "Zn at 1.91 Å (3 O), In at 2.11 Å (6 O), Zn at 2.13 Å (4 O), Zn at 2.18 Å (4 O)", "from_the_defect_Å": 2.73, "in_the_perfect_film": "Zn at 1.88 Å (3 O), Zn at 1.95 Å (4 O), In at 2.10 Å (5 O)", "moved_from_there_Å": 0.41, "initial-state_shift_in_r²SCAN_eV": 0.6, "of_which_the_change_from_the_perfect_film_eV": 0.75, "absorption_in_the_perfect_film": {"cross-section_in_Mb_at_every_0.5_eV_from_528_eV": {"r²SCAN, whole hole": "0.00 0.00 0.00 0.00 0.01 0.05 0.13 0.31 0.52 0.64 0.69 0.76 0.75 0.77 0.82 0.73 0.70 0.81 0.88 0.85 0.76 0.65 0.55 0.48 0.43 0.39 0.40 0.45 0.48 0.47 0.42 0.38 0.40 0.40 0.39 0.39 0.36 0.34 0.32 0.31 0.29", "r²SCAN, half a hole": "0.00 0.00 0.00 0.01 0.03 0.09 0.20 0.37 0.52 0.60 0.69 0.79 0.84 0.89 0.82 0.71 0.78 0.97 1.08 1.05 0.95 0.85 0.72 0.60 0.52 0.50 0.55 0.58 0.58 0.53 0.48 0.49 0.49 0.48 0.47 0.45 0.42 0.39 0.37 0.34 0.32", "LAK, whole hole": "0.00 0.00 0.00 0.00 0.01 0.05 0.15 0.34 0.54 0.63 0.68 0.73 0.71 0.75 0.81 0.71 0.69 0.79 0.84 0.81 0.71 0.62 0.54 0.47 0.42 0.38 0.39 0.44 0.47 0.46 0.40 0.37 0.39 0.40 0.39 0.38 0.35 0.33 0.32 0.30 0.29"}, "peaks_in_eV_(and_Mb)": {"r²SCAN, whole hole": "533.6 (0.77), 534.9 (0.82), 537.1 (0.88), 542.1 (0.48)", "r²SCAN, half a hole": "534.5 (0.89), 537.1 (1.08), 541.6 (0.58)", "LAK, whole hole": "533.5 (0.74), 534.9 (0.81), 537.0 (0.84), 542.1 (0.47), 544.4 (0.40)"}, "edge_eV": {"r²SCAN, whole hole": 531.36, "r²SCAN, half a hole": 531.15, "LAK, whole hole": 531.29}, "mean_energy_eV": {"r²SCAN, whole hole": 538.41, "r²SCAN, half a hole": 538.55, "LAK, whole hole": 538.37}}, "absorption_with_the_defect": {"cross-section_in_Mb_at_every_0.5_eV_from_528_eV": {"r²SCAN, whole hole": "0.00 0.00 0.00 0.00 0.00 0.02 0.07 0.16 0.34 0.61 0.86 1.01 1.10 1.09 1.04 0.94 0.80 0.69 0.66 0.69 0.69 0.63 0.50 0.41 0.40 0.41 0.39 0.38 0.38 0.35 0.31 0.35 0.38 0.38 0.39 0.39 0.35 0.32 0.32 0.31 0.32", "r²SCAN, half a hole": "0.00 0.00 0.00 0.00 0.01 0.05 0.11 0.23 0.40 0.59 0.78 0.94 1.07 1.18 1.25 1.14 0.98 0.92 0.91 0.90 0.90 0.78 0.63 0.56 0.55 0.52 0.50 0.51 0.46 0.39 0.40 0.43 0.43 0.44 0.46 0.41 0.37 0.36 0.35 0.35 0.36", "LAK, whole hole": "0.00 0.00 0.00 0.00 0.00 0.03 0.09 0.19 0.37 0.66 0.89 1.01 1.08 1.06 1.02 0.90 0.75 0.65 0.62 0.64 0.65 0.61 0.49 0.40 0.39 0.40 0.38 0.36 0.37 0.33 0.30 0.34 0.38 0.38 0.38 0.38 0.34 0.31 0.31 0.30 0.31"}, "peaks_in_eV_(and_Mb)": {"r²SCAN, whole hole": "534.2 (1.11), 545.3 (0.39)", "r²SCAN, half a hole": "534.9 (1.25), 544.9 (0.46)", "LAK, whole hole": "534.1 (1.08), 544.2 (0.39)"}, "edge_eV": {"r²SCAN, whole hole": 531.79, "r²SCAN, half a hole": 531.56, "LAK, whole hole": 531.72}, "mean_energy_eV": {"r²SCAN, whole hole": 538.13, "r²SCAN, half a hole": 538.25, "LAK, whole hole": 538.08}}, "change_from_the_perfect_film_eV": {"edge": {"r²SCAN, whole hole": 0.43, "r²SCAN, half a hole": 0.41, "LAK, whole hole": 0.43}, "mean energy": {"r²SCAN, whole hole": -0.28, "r²SCAN, half a hole": -0.3, "LAK, whole hole": -0.29}}, "run_times": ["r²SCAN ground state, with core levels and field gradients, in VASP, 2 runs (152 to 153 atoms): 536 to 602 s each on 16 vCPUs (AMD EPYC, Intel Xeon).", "r²SCAN single point with a core hole, and its absorption at that density, in VASP, 2 runs (152 to 153 atoms): 1,619 to 2,074 s each on 16 vCPUs (Intel Xeon).", "r²SCAN single point with half a core hole, and its absorption at that density, in VASP, 2 runs (152 to 153 atoms): 1,561 to 1,863 s each on 16 vCPUs (AMD EPYC).", "LAK single point with a core hole, and its absorption at that density, in VASP, 2 runs (152 to 153 atoms): 2,083 to 2,111 s each on 16 vCPUs (AMD EPYC).", "LAK ground state, with core levels and field gradients, in VASP, 2 runs (152 to 153 atoms): 591 to 790 s each on 16 vCPUs (AMD EPYC, Intel Xeon)."]}